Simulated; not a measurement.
{"formula": "LaCoGa2", "space_group": "Cmmm", "property": "electric field gradients and quadrupole couplings", "method": {"name": "r²SCAN", "program": "dft", "known_error": "In our tests on 74 crystals, none a known magnet or with a U, 83 quadrupole couplings lay typically 10% from the measured ones, but small ones can be far off, and in four salts with nearly degenerate d orbitals Fe's Mössbauer splittings were mostly 1.6 to 3 times too large."}, "notes": ["The gradients are for atoms at rest. Vzz is the tensor's principal value of largest size. A coupling is the size of eQVzz/h, for the isotope's tabulated quadrupole moment Q (Stone, IAEA, INDC(NDS)-0833, 2021). A site's number counts its element's sites in the structure's order.", "The gradients are those of the magnetic state, whose order, uneven filling of the orbitals or slight distortion can give a site a gradient or an asymmetry that the structure's symmetry forbids. Where it makes a site's atoms differ, the largest is given. An NQR line leaves out the hyperfine field of that order, which would split it.", "The remaining notes are on the crystal's structure and ground state.", "r²SCAN puts the magnetic metals Cr, Fe and Co too low in energy beside many of their compounds, so one that has been made can seem unstable, most of all where that element is among its competing phases.", "r²SCAN can give a metal moments that are too large, or that the real one lacks, and can choose the wrong order."], "caution": "Some of these results are doubtful; see the notes after them.", "structure": {"cell": {"a": 4.244, "b": 17.671, "c": 4.26}, "sites": [["La", "4i", 0, 0.3567, 0], ["Co", "4j", 0, 0.0696, 0.5], ["Ga", "2a", 0, 0, 0], ["Ga", "2c", 0.5, 0, 0.5], ["Ga", "4j", 0, 0.2074, 0.5]], "relaxed_in": "r²SCAN", "starting_structure": "a calculated one from the Alexandria database"}, "values": {"sites": {"La": {"Vzz_1e21_V_per_m2": 7.57, "asymmetry": 0.07, "isotope": "139La", "quadrupole_coupling_size_MHz": 37.7, "highest_NQR_line_MHz": 8.07}, "Co": {"Vzz_1e21_V_per_m2": -5.84, "asymmetry": 0.44, "isotope": "59Co", "quadrupole_coupling_size_MHz": 59.3, "highest_NQR_line_MHz": 12.4}, "Ga1": {"Vzz_1e21_V_per_m2": 13.0, "asymmetry": 0.51, "Vzz_axis": "along a", "isotope": "69Ga", "quadrupole_coupling_size_MHz": 53.7, "highest_NQR_line_MHz": 28.0}, "Ga2": {"Vzz_1e21_V_per_m2": 12.8, "asymmetry": 0.29, "Vzz_axis": "along c", "isotope": "69Ga", "quadrupole_coupling_size_MHz": 52.8, "highest_NQR_line_MHz": 26.8}, "Ga3": {"Vzz_1e21_V_per_m2": -6.18, "asymmetry": 0.6, "Vzz_axis": "along b (towards a neighbouring Co)", "isotope": "69Ga", "quadrupole_coupling_size_MHz": 25.5, "highest_NQR_line_MHz": 13.5}}}, "ground_state": {"method": "r²SCAN", "program": "dft", "energy_above_hull_meV_per_atom": 101, "magnetic_order": "antiferromagnetic"}, "notes_on_the_results": {"notes": ["By Löwdin's projections, Ga1's p orbital along the axis of Vzz holds 0.61 electrons, and the two across it 0.86 each on average; Ga2's p orbital along the axis of Vzz holds 0.62 electrons, and the two across it 0.86 each on average; Ga3's p orbital along the axis of Vzz holds 0.86 electrons, and the two across it 0.75 each on average. These counts move charge from anions to cations, so they compare only between sites with like neighbours, and to about 0.03 electron. In our tests such counts followed large changes of a gradient, but not always those of about 10%.", "At La and Co, a coarser mesh of k-points may change the gradient by up to a quarter, or by 0.04 × 10²¹ V/m² where it is small.", "The remaining notes are on the crystal's structure and ground state.", "In its magnetic order, a distortion strains the crystal by up to 0.4% and shifts atoms by up to 0.02 Å, which is averaged out in the structure that is given."]}, "run_times": {"this_property": ["r²SCAN single point with electric field gradients, 2 runs (16 atoms, spin-polarised): 2.0 min (288 k-points) and 3.2 min (600 k-points) on 16 vCPUs (AMD EPYC).", "r²SCAN single point (16 atoms, 288 k-points, spin-polarised): 2.2 min on 16 vCPUs (AMD EPYC).", "Together these used 2.0 vCPU-hours."]}}